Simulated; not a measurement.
{"formula": "Sr3Ca4Sn4", "space_group": "Immm", "property": "spin–orbit splittings at the band edges", "method": {"name": "r²SCAN with spin–orbit coupling", "program": "dft", "known_error": "In our tests on 11 semiconductors with no atom heavier than tellurium, r²SCAN's split-off energies were typically 5% under the measured ones (in Carrier and Wei, arXiv:cond-mat/0403409), while its gaps are usually too narrow, and its spin splittings have had only one test against measurement (Sakano et al., arXiv:1205.3005)."}, "notes": ["The bands, and so the gap, were made self-consistent with spin–orbit coupling, with no atom moved.", "The crystal has an inversion, which with time reversal keeps every level twofold, so no band's spins are split.", "Coordinates of k are in the reciprocal axes of the conventional cell."], "caution": "The crystal's structure or ground state is in some doubt; see the notes after the results.", "values": {"r²SCAN_gap_without_the_coupling_eV": 0.2, "r²SCAN_gap_with_the_coupling_eV": 0.17, "valence_top_at": "zone-boundary point k = (0, 0.5, 0.5)", "conduction_bottom_at": "zone-boundary point k = (0, 0.5, 0.5)", "valence_spin_splitting_meV": 0, "valence_spin_splitting_coefficient_α_eV_Å": 0, "conduction_spin_splitting_meV": 0, "conduction_spin_splitting_coefficient_α_eV_Å": 0}, "structure": {"cell": {"a": 5.211, "b": 8.359, "c": 17.514}, "sites": [["Sr", "2a", 0, 0, 0], ["Sr", "4j", 0.5, 0, 0.3931], ["Ca", "8l", 0, 0.2907, 0.3261], ["Sn", "4h", 0, 0.1827, 0.5], ["Sn", "4i", 0, 0, 0.2103]], "relaxed_in": "r²SCAN", "starting_structure": "a calculated one from the Alexandria database"}, "ground_state": {"method": "r²SCAN", "program": "dft", "energy_above_hull_meV_per_atom": 64, "magnetic_order": "none"}, "notes_on_the_results": {"notes": ["Without the coupling, neither edge is a threefold level that lies clear of the other bands, so no split-off energy is given.", "The remaining notes are on the crystal's structure and ground state.", "In r²SCAN, a gap as narrow as this crystal's is often half the real one, or less."]}, "run_times": {"this_property": ["r²SCAN+SOC single point with band energies (11 atoms, 48 k-points, with a search for the band edges over many further k-points): 32 s on 16 vCPUs (Intel Xeon)."]}}